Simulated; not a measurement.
{"formula": "C4H6N4O8", "space_group": "P-1", "property": "spin–orbit splittings at the band edges", "method": {"name": "r²SCAN with spin–orbit coupling", "program": "dft", "known_error": "In our tests on 11 semiconductors with no atom heavier than tellurium, r²SCAN's split-off energies were typically 5% under the measured ones (in Carrier and Wei, arXiv:cond-mat/0403409), while its gaps are usually too narrow, and its spin splittings have had only one test against measurement (Sakano et al., arXiv:1205.3005)."}, "notes": ["The bands, and so the gap, were made self-consistent with spin–orbit coupling, with no atom moved.", "The crystal has an inversion, which with time reversal keeps every level twofold, so no band's spins are split.", "Coordinates of k are in the reciprocal axes of the conventional cell.", "The remaining notes are on the crystal's structure and ground state.", "In a crystal of molecules, the gap in r²SCAN+rVV10 was typically 35 to 45% narrower than by G₀W₀ in our tests."], "structure": {"cell": {"a": 5.889, "b": 7.085, "c": 11.239, "alpha": 77.47, "beta": 77.4, "gamma": 70.22}, "sites": [["C", "2i", 0.0291, 0.0929, 0.1613], ["C", "2i", 0.0774, 0.6604, 0.6247], ["C", "2i", 0.2226, 0.8075, 0.7742], ["C", "2i", 0.2406, 0.6201, 0.7195], ["H", "2i", 0.027, 0.9626, 0.126], ["H", "2i", 0.0869, 0.1991, 0.0848], ["H", "2i", 0.1104, 0.261, 0.3399], ["H", "2i", 0.0863, 0.516, 0.6021], ["H", "2i", 0.1405, 0.7525, 0.542], ["H", "2i", 0.1572, 0.0409, 0.2268], ["O", "2i", 0.1158, 0.3282, 0.8023], ["O", "2i", 0.1479, 0.0588, 0.599], ["O", "2i", 0.2276, 0.4598, 0.9277], ["O", "2i", 0.3642, 0.8537, 0.9432], ["O", "2i", 0.3868, 0.3655, 0.1701], ["O", "2i", 0.3933, 0.6565, 0.3082], ["O", "2i", 0.4205, 0.37, 0.4308], ["O", "2i", 0.4873, 1.003, 0.6647], ["N", "2i", 0.188, 0.4537, 0.8272], ["N", "2i", 0.2964, 0.9715, 0.6674], ["N", "2i", 0.4172, 0.7586, 0.8588], ["N", "2i", 0.5046, 0.5193, 0.6563]], "relaxed_in": "r²SCAN+rVV10", "starting_structure": "a measured one from the Crystallography Open Database"}, "values": {"r²SCAN_gap_without_the_coupling_eV": 3.73, "r²SCAN_gap_with_the_coupling_eV": 3.73, "valence_top_at": "near k = (0.13, 0, 0.25)", "conduction_bottom_at": "zone-boundary point k = (0, 0.5, 0)", "valence_spin_splitting_meV": 0, "valence_spin_splitting_coefficient_α_eV_Å": 0, "conduction_spin_splitting_meV": 0, "conduction_spin_splitting_coefficient_α_eV_Å": 0}, "ground_state": {"method": "r²SCAN+rVV10", "program": "dft", "energy_above_hull_meV_per_atom": 759, "magnetic_order": "none"}, "notes_on_the_results": {"notes": ["Without the coupling, neither edge is a threefold level that lies clear of the other bands, so no split-off energy is given.", "The remaining notes are on the crystal's structure and ground state.", "Its volume ends 8% smaller than in the measured structure from which it began. The calculation leaves out thermal and zero-point expansion."]}, "run_times": {"this_property": ["r²SCAN single point, 2 runs (44 atoms): 5 s (24 k-points) and 17 s (112 k-points) on 16 vCPUs (AMD EPYC).", "r²SCAN single point with band energies, 3 runs (44 atoms, 24 k-points): from 8 s (bands at 15 k-points) to 13 s (bands at 114 k-points) on 16 vCPUs (AMD EPYC), summing to 30 s.", "r²SCAN+SOC single point with band energies (44 atoms, 24 k-points, with a search for the band edges over many further k-points): 23 s on 16 vCPUs (AMD EPYC).", "Together these used 20 vCPU-minutes."]}}